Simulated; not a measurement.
{"fragment": "CH2CCHC", "formula": "C4H3", "covered_by": "C*, 4 in the cell, or 3.9 a nm²", "face": "Ir(111)", "about": "Part of a network of reactions for the thermal atomic layer deposition of Ir on itself. The slab was cut from the crystal at rev-vdW-DF2's lattice (a = 3.859 Å), and is 11.1 Å thick, with its lowest 67% of atoms held. In rev-vdW-DF2's tests of this slab with Cl, CO and an adatom, a finer k-mesh than the energies' moved an energy of adsorption by up to 0.02 eV (1.0%), a wider cell (where the site was the same) by 0.05 eV (2.3%), and more held layers by 0.06 eV (2.9%), where the percentages are of those energies' mean size.", "method": "Plane-wave PAW DFT in our DFT code. rev-vdW-DF2 made the structures and vibrations, from starts that learned potentials proposed, and r²SCAN+rVV10, optB88-vdW and RPBE are single points on those structures. optB88-vdW is close kin to rev-vdW-DF2, so their agreement shows little. RPBE has no dispersion, so it binds large fragments too weakly, to the slab and to each other. A star marks what is adsorbed. Energies are electronic, with no zero-point energy unless they say so. PET-MAD ran with D3 dispersion. The slab is Ir96, with its lowest 64 atoms held, in a cell of 1.03 nm² by 27.5 Å, with a dipole correction. Its k-mesh is 2×2 shifted for structures and 3×3 shifted for energies, which are extrapolated from a Gaussian smearing of 0.2 eV. Each energy had a search for lower electronic states. rev-vdW-DF2's also tested for a magnet, and the other methods have spin only where it found one. In a bond or a structure the slab's atoms are marked (s) and the layer's (l), and z is from the slab's highest atom under the layer alone. Atoms count as bonded within 1.22 times the sum of their covalent radii plus 0.1 Å, and hollows of different stacking aren't told apart. Wavenumbers are with the slab held still, so by the reduced mass the stretch of a bond to one of its atoms is too low, by up to about half where that atom is much the lighter. The layer is held still too, so the stretch of a heavy atom's bond to one of its light atoms can be several times too low. The layer's copies are spectators, and whatever the equation names is added to them. Every structure has that same count, which stay whole on the slab but are arranged anew, and its energy is taken against the layer alone, as its own search arranged it, which needn't be the lowest way. What is added can squeeze the spectators into the rest of a small cell, which can cost more than on a wide face at this coverage. Only a metal atom that is added, bare or in a complex, may bond to spectators, and not if one of its ligands is their like. Any other bond to one counts as another species, and so as another step. Whether such a layer would form, or last at a process's temperature, isn't tested here.", "the_layer_alone_in_rev-vdW-DF2": {"copies_by_their_bonds": {"C to 3 Ir": 4}}, "known_errors": ["Against 9 binding energies of H, O and small molecules on Ru, Rh and Ir, derived from measurements, the mean absolute error was 0.33 eV (29% of the mean size) in rev-vdW-DF2, 0.49 (43%) in r²SCAN+rVV10, 0.33 (29%) in optB88-vdW and 0.29 (25%) in RPBE. In rev-vdW-DF2, all of them were too strong. RPBE's error is mostly that of NH₃ and two alkanes, which it binds too weakly or not at all. In rev-vdW-DF2, 7 differences between them of over 0.2 eV (0.61 on average) were 25% off, and 100% had the right sign. So rev-vdW-DF2 missed our pass mark (0.2 eV and 25%, with differences under 50% off and 85% right in sign). Trends between faces are barely tested. No measured case had a halogen, a precursor or a large ligand, or was on Mo or a compound.", "That check is of clean faces. Among spectators only two values were checked, water's binding among O on Ru and CO's barrier to burning among O on Rh (with 0.44 of a layer, against the measured 0.5), and the mean absolute error was 0.18 eV (20% of the mean size) in rev-vdW-DF2, 0.33 (37%) in r²SCAN+rVV10, 0.18 (21%) in optB88-vdW and 0.27 (30%) in RPBE. These are too few for a pass.", "A lower arrangement may exist. A fragment that is no step's reactant has seldom had such a start.", "Of 161 random states and tops on covered faces, a search twice as long from another seed found one lower by over 0.1 eV for 29 (18%), by 1.12 eV at most, and only a higher one for 25. It found one for 1 of the 2 that had none.", "In 14 random cases with no spin in the narrower cells, VASP's r²SCAN+rVV10 gave the saddles' heights over their two ends within 0.008 eV of this program's on average (1.0% of their mean size), and 0.04 eV at worst."], "search": "The learned potential PET-MAD relaxed 72 starts, and then 48 changes to the lowest. Some were set aside, as it bonded to a spectator (16 starts); it broke up (1 start). Another learned potential relaxed the lowest again. DFT relaxed 4 of the proposed structures.", "reaction": "4 CH4(g) → CH2CCHC* + 6.5 H2(g)", "its_energy_eV": {"covered": {"rev-vdW-DF2": 4.41, "r²SCAN+rVV10": 4.72, "optB88-vdW": 4.58, "RPBE": 5.96, "range": "1.55 eV, 32% of their mean size (0.31 eV without RPBE)", "signs": "agree"}, "clean": {"rev-vdW-DF2": 3.56, "r²SCAN+rVV10": 3.83, "optB88-vdW": 3.73, "RPBE": 5.06}}, "rise_from_the_clean_face_eV": {"rev-vdW-DF2": 0.85, "r²SCAN+rVV10": 0.89, "optB88-vdW": 0.84, "RPBE": 0.91, "range": "0.07 eV, 8% of their mean size (0.05 eV without RPBE)", "signs": "agree"}, "in_rev-vdW-DF2": {"bonded": "C to 3 Ir; C to 1 Ir (×2); C to 2 Ir", "bonded_on_the_clean_face": "C to 3 Ir; C to 1 Ir (×2); C to 2 Ir", "bonds_to_the_slab_Å": {"C1–Ir(s)": [1.98, 2.02, 2.14], "C2–Ir(s)": [2.19], "C4–Ir(s)": [2.07, 2.26], "C5–Ir(s)": [2.15]}, "own_bonds_Å": {"C1–C2": 1.44, "C2–H3": 1.1, "C2–C4": 1.45, "C4–C5": 1.46, "C5–H6": 1.09, "C5–H7": 1.1}, "bader_charge_e": -0.47, "bader_charges_e": {"C1": -0.35, "C2": -0.05, "H3": 0.09, "C4": -0.17, "C5": -0.09, "H6": 0.07, "H7": 0.04}, "work_function_eV": {"the_layer_alone": 5.92, "with_it": 5.29}, "wavenumbers_cm-1": "218 258 326 426 457 473 527 566 626 746 858 948 987 1077 1142 1203 1290 1404 2970 3037 3052", "to_the_nearest_spectators_Å": ["H6–C(l) 2.84", "C4–C(l) 3.08", "C2–C(l) 3.77"], "structure_Å": "C1 0.00 0.00 1.28; C2 -0.20 -1.19 2.07; H3 0.52 -1.49 2.83; C4 -1.27 -2.08 1.68; C5 -1.31 -3.48 2.09; H6 -2.27 -3.83 2.48; H7 -0.45 -3.84 2.67; Ir(s) 0.13 -1.68 -0.05; Ir(s) -1.26 0.80 -0.03; Ir(s) 1.45 0.70 0.07; Ir(s) -2.57 -1.66 0.12; Ir(s) -1.22 -4.01 0.01; C(l) -4.02 -5.56 1.05; C(l) -4.07 -0.92 1.13; C(l) 2.82 -3.22 1.06"}, "run_times": ["a search for a fragment's layers with the learned potential PET-MAD (116 atoms): 1,825 s on 16 vCPUs (AMD EPYC).", "anneals by molecular dynamics, and relaxations with a learned potential, and not DFT (100 atoms): 67 s on one shared H100.", "relaxations with a learned potential, and not DFT, 2 runs (100 to 107 atoms): 1 s each on one shared H100.", "rev-vdW-DF2 relaxation of a slab in our DFT code, 9 runs (100 to 107 atoms): 61 to 418 s each on 16 vCPUs (AMD EPYC, Intel Xeon).", "rev-vdW-DF2 single point on a slab in our DFT code, with a search for lower electronic states, 3 runs (100 to 107 atoms): 84 to 1,458 s each on 16 vCPUs (AMD EPYC, Intel Xeon).", "a search for a fragment's poses with the learned potential PET-MAD (103 atoms): 568 s on 16 vCPUs (Intel Xeon).", "a search for a fragment's poses among spectators with the learned potential PET-MAD (107 atoms): 344 s on 16 vCPUs (Intel Xeon).", "r²SCAN+rVV10 single point on a slab in our DFT code, with a search for lower electronic states, 2 runs (100 to 107 atoms): 222 to 254 s each on 16 vCPUs (AMD EPYC).", "optB88-vdW single point on a slab in our DFT code, with a search for lower electronic states, 2 runs (100 to 107 atoms): 59 to 131 s each on 16 vCPUs (AMD EPYC, Intel Xeon).", "RPBE single point on a slab in our DFT code, with a search for lower electronic states, 2 runs (100 to 107 atoms): 48 to 81 s each on 16 vCPUs (AMD EPYC).", "rev-vdW-DF2 force constants of an adsorbate by finite differences in our DFT code, 2 runs (107 atoms): 392 to 1,100 s each on 16 vCPUs (AMD EPYC, Intel Xeon)."]}